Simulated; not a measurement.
{"formula": "ThSnI6", "space_group": "P-31c", "property": "lattice thermal conductivity", "of": {"temperature_K": 600}, "method": {"name": "the phonons' Boltzmann equation with three-phonon, four-phonon and isotope scattering, and wave-like tunnelling between branches, on forces from r²SCAN+rVV10", "program": "The DFT code, phono3py 4.13 and FourPhonon 1.3, with our own scripts for the force constants", "known_error": "In our tests near 300 K, some in PBEsol, crystals that were too anharmonic for this method or had imaginary modes came out at 0.3 to 4 times the measured value."}, "notes": ["The crystal is taken as perfectly ordered, and any mixing of its elements on one kind of site, as in a solid solution, would usually lower the conductivity, and greatly if their masses differ widely.", "Wavevectors q are in the reciprocal axes of the conventional cell.", "The vibrations are calculated without spin–orbit coupling, which can shift them with such heavy atoms.", "The remaining notes are on the crystal's structure and ground state.", "The gap of a halide in r²SCAN+rVV10 is typically 25 to 35% too narrow, by our tests.", "With spin–orbit coupling a gap in r²SCAN+rVV10 is usually too narrow, so it needn't be nearer the real one than the gap without."], "caution": "Some of these results are doubtful; see the notes after them.", "structure": {"cell": {"a": 7.571, "c": 13.997}, "sites": [["Th", "2c", "1/3", "2/3", 0.25], ["Sn", "2b", 0, 0, 0], ["I", "12i", -0.0092, 0.3415, 0.1257]], "relaxed_in": "r²SCAN+rVV10", "starting_structure": "a calculated one from the Materials Project"}, "values": {"conductivity_W_per_m_K": null}, "ground_state": {"method": "r²SCAN+rVV10", "program": "dft", "energy_above_hull_meV_per_atom": 39, "magnetic_order": "none"}, "notes_on_the_results": {"notes": ["The conductivity isn't settled, since in displacements as large as thermal motion's at 600 K the cubic forces are 35.5% of the harmonic ones, and we trust force constants of the lattice at rest only up to 30%. The fitted force constants give no imaginary phonon.", "Its phonons' widths are on average 14.7% of their frequencies, where we trust this perturbation theory only up to 8%. Without four-phonon scattering, whose calculated rates are unsure once they are so high, the mean width would be 8.0%. The solution itself came to 0.26 W/(m K), as a mean over directions. That and the figures below may be far off, and count as no values. In our tests, crystals that were too anharmonic mostly came out at 0.4 to 0.9 times their measured conductivities, but CuI at 4 times. The force constants were fitted to the forces in 84 randomly displaced supercells, with Born charges found by perturbation theory with r²SCAN.", "By direction, the solution came to 0.24 W/(m K) in the plane of a and b, and 0.31 along c.", "The heat capacity is 0.95 MJ/(m³ K). In displacements as large as classical thermal motion's, the cubic forces are 36% of the harmonic ones. The strongest bonds set that figure, which says little of a loosely held atom. Over all the modes, most of which carry little heat, the phonons' widths are on average 14.7% of their frequencies, and would be 8.0% without four-phonon scattering. Four-phonon collisions make 30% of the scattering of those that carry the heat.", "Half of the heat is carried by phonons below 19 cm⁻¹, and nine tenths below 106, in a spectrum that reaches 162. Half is carried by free paths of over 2.8 nm, in modes that hold 1.5% of the heat capacity. Half is carried by phonons that are faster than 1.0 km/s, and half by those that live longer than 3.0 ps. These medians follow whichever modes still carry the heat, so more scattering can raise them.", "By frequency, in steps of 20 cm⁻¹ from zero, the shares of the heat are 51, 25, 4, 3, 5, 4 and 4%, with 4% above 140. By branch, counted from the lowest at each wavevector, the first 6 carry 21, 18, 18, 4, 4 and 2%, and the other 42 together 33%.", "These are the 8 modes with the largest shares of the heat on this mesh of 405 wavevectors, each with its number of equivalent wavevectors, its frequency, speed and lifetime, and their joint share: branch 3 at q = (1/9, 0, 0), ×6, 13 cm⁻¹, 2.2 km/s, 8.7 ps, 6.3%; branch 3 at q = (1/9, 0, 1/5), ×12, 17 cm⁻¹, 2.0 km/s, 4.0 ps, 4.0%; branch 1 at q = (1/9, 0, 1/5), ×12, 8 cm⁻¹, 1.2 km/s, 12 ps, 3.9%; branch 2 at q = (1/9, 0, 1/5), ×12, 10 cm⁻¹, 1.3 km/s, 8.5 ps, 3.9%; branch 1 at q = (1/9, 0, 0), ×6, 7 cm⁻¹, 1.1 km/s, 18 ps, 3.7%; branch 2 at q = (1/9, 0, 0), ×6, 8 cm⁻¹, 1.4 km/s, 12 ps, 3.6%; branch 3 at q = (0, 0, 1/5), ×2, 11 cm⁻¹, 2.2 km/s, 10 ps, 2.4%; branch 1 at q = (1/9, 0, 2/5), ×12, 13 cm⁻¹, 1.1 km/s, 5.8 ps, 1.5%. The modes nearest Γ also stand for the longer waves that the mesh misses, so their shares, and those of the lowest frequencies, depend on the mesh. The four-phonon rates are sampled at random, so the lifetime and share of a mode that is scattered mostly that way can be far off.", "It would be 22% higher without four-phonon scattering, the same with one isotope of each element, and the same by relaxation times. Tunnelling between modes gives 59% of it, or 0.15 W/(m K), which is left out of the shares of the heat above. Our own correction for the longest sound waves, which phono3py's mesh samples poorly, gives 5% of the conductivity. In grains of 100 nm, whose walls scatter every phonon, it is 0.25 W/(m K), or 96% as much. That includes 0.16 W/(m K) of tunnelling, which was calculated again with the walls' scattering added to the modes' widths. Of the heat in those grains, tunnelling aside, half is carried below 21 cm⁻¹ and nine tenths below 110, and the lowest three branches carry 54%. With tunnelling, the conductivity within such a grain is 0.23 W/(m K) along a, 0.23 along b and 0.30 along c. Tunnelling isn't calculated again for the mean values without four-phonon scattering and with one isotope of each element, but is held at 0.15 W/(m K).", "By the fitted force constants, the lowest optical mode at Γ is 26 cm⁻¹, with 88% of its kinetic energy on I and 12% on Sn; and the lowest mode of the waves that double the cell, at A, is 16 cm⁻¹, moving the atoms mostly perpendicular to c, with 72% of its kinetic energy on I and 18% on Th. Under 40 cm⁻¹ the fit can be off by tens of cm⁻¹, and can hide a weak instability. A mode can be low because its atoms are heavy, so these shares needn't show which atom is held most loosely.", "At 600 K its phonons are strongly damped. Heat then also shifts their frequencies, which is left out, and can change the value by a third or more.", "A separate calculation of its harmonic spectrum, by frozen waves, found no imaginary mode at its own wavevectors."]}, "run_times": {"this_property": ["Drawing of randomly displaced supercells: 1 s on 4 vCPUs (AMD EPYC).", "r²SCAN+rVV10 single point, 86 runs: from 10 s (48 atoms, 2 k-points) to 51 s (80 atoms, 4 k-points) on 16 vCPUs (AMD EPYC), summing to 29 min.", "r²SCAN+rVV10 single point, 2 runs (48 atoms, 1 k-point): 25 to 27 s each on 4 vCPUs (AMD EPYC).", "r²SCAN DFPT permittivity and Born charges with their ground state (16 atoms, 32 k-points, further k-points of its own for the field's response): 35 s on 16 vCPUs (AMD EPYC).", "phono3py and FourPhonon, phonon Boltzmann transport with three-phonon scattering and randomly sampled four-phonon processes, after a fit of force constants to given forces (16 atoms, 405 three-phonon q-points): 3.5 min on 16 vCPUs (AMD EPYC).", "Together these used 8.8 vCPU-hours."]}}